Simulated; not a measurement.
{"formula": "Zr2BrCl5", "space_group": "Amm2", "property": "spin–orbit splittings at the band edges", "method": {"name": "r²SCAN with spin–orbit coupling", "program": "dft", "known_error": "In our tests on 11 semiconductors with no atom heavier than tellurium, r²SCAN's split-off energies were typically 5% under the measured ones (in Carrier and Wei, arXiv:cond-mat/0403409), while its gaps are usually too narrow, and its spin splittings have had only one test against measurement (Sakano et al., arXiv:1205.3005)."}, "notes": ["The bands, and so the gap, were made self-consistent with spin–orbit coupling, with no atom moved.", "Coordinates of k are in the reciprocal axes of the conventional cell."], "caution": "The crystal's structure or ground state is in some doubt; see the notes after the results.", "structure": {"cell": {"a": 6.1, "b": 10.992, "c": 6.489}, "sites": [["Zr", "4c", 0.2622, 0, 0], ["Br", "2a", 0, 0, 0.3365], ["Cl", "2b", 0.5, 0, 0.6799], ["Cl", "4d", 0, 0.1583, 0.8453], ["Cl", "4e", 0.5, 0.1642, 0.1555]], "relaxed_in": "r²SCAN+rVV10", "starting_structure": "a calculated one from the Open Quantum Materials Database"}, "values": {"r²SCAN_gap_without_the_coupling_eV": 0.47, "r²SCAN_gap_with_the_coupling_eV": 0.47, "valence_top_at": "near k = (0.5, 0.48, 0.49)", "conduction_bottom_at": "zone-boundary point k = (0, 0.5, 0.5)", "valence_spin_splitting_meV": 0, "valence_spin_splitting_coefficient_α_eV_Å": "under 0.05", "conduction_spin_splitting_meV": 0, "conduction_spin_splitting_coefficient_α_eV_Å": "under 0.05"}, "ground_state": {"method": "r²SCAN+rVV10", "program": "dft", "energy_above_hull_meV_per_atom": 13, "magnetic_order": "none"}, "notes_on_the_results": {"notes": ["Without the coupling, neither edge is a threefold level that lies clear of the other bands, so no split-off energy is given.", "Spins at the valence edge: the band's two branches lie within 1 meV of each other. Near the zone-boundary point k = (0.5, 0.5, 0.5) they have no splitting that is linear in k, or one with a coefficient under 0.05 eV Å. The fit gives about 0.040, which is too small to be resolved here.", "Spins at the conduction edge: the band's two branches lie within 1 meV of each other. Near the zone-boundary point k = (0, 0.5, 0.5) they have no splitting that is linear in k, or one with a coefficient under 0.05 eV Å. The fit gives about 0.017, which is too small to be resolved here.", "The remaining notes are on the crystal's structure and ground state.", "In r²SCAN+rVV10, a gap as narrow as this crystal's is often half the real one, or less."]}, "run_times": {"this_property": ["r²SCAN single point, 2 runs (8 atoms): 5 s (48 k-points) and 9 s (180 k-points) on 4 vCPUs (AMD EPYC).", "r²SCAN single point with band energies, 2 runs (8 atoms, 5×5×5 k-mesh): 9 s (bands at 24 k-points) and 17 s (bands at 109 k-points) on 4 vCPUs (AMD EPYC).", "r²SCAN+SOC single point with band energies (8 atoms, 72 k-points, with a search for the band edges over many further k-points): 30 s on 16 vCPUs (Intel Xeon).", "Together these used 11 vCPU-minutes."]}}